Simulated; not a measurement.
{"formula": "MnB", "space_group": "Pnma", "property": "plasma frequency and Fermi velocity", "method": {"name": "r²SCAN", "program": "The DFT code and BoltzTraP2 26.3.1", "known_error": "In our tests on 28 metals, its plasma frequencies missed the measured ones by 13% in the median and were mostly too high, most of all in the magnets Fe and FeSn, at 1.7 and 2.6 times the measured."}, "notes": ["BoltzTraP2 interpolated the bands from 1221 irreducible k-points. The sums over the Fermi surface are at 300 K, without spin–orbit coupling. The plasma frequency is Drude's, unscreened. All electrons are taken to have one mean free path λ, which isn't calculated. Correlations that make electrons heavier are left out.", "These are the figures of the magnetic order that is given, and can change much with that order.", "The remaining notes are on the crystal's structure and ground state.", "r²SCAN can give a metal moments that are too large, or that the real one lacks, and can choose the wrong order."], "values": {"plasma_frequency_eV": 2.73, "rms_fermi_velocity_1e5_m_per_s": 3.54, "resistivity_times_mean_free_path_1e-16_ohm_m2": 24.4, "lowest_plasma_frequency_eV": 2.71, "highest_plasma_frequency_eV": 2.74, "resistivity_times_mean_free_path_along_best_axis_1e-16_ohm_m2": 23.5, "resistivity_times_mean_free_path_along_worst_axis_1e-16_ohm_m2": 26.1, "spin_polarisation_of_current_percent": -25}, "structure": {"cell": {"a": 5.485, "b": 2.956, "c": 4.106}, "sites": [["Mn", "4c", 0.1749, 0.25, 0.1223], ["B", "4c", 0.0339, 0.25, 0.6162]], "relaxed_in": "r²SCAN", "starting_structure": "a measured one from the Crystallography Open Database"}, "ground_state": {"method": "r²SCAN", "program": "dft", "energy_above_hull_meV_per_atom": 0, "magnetic_order": "ferromagnetic"}, "notes_on_the_results": {"notes": ["The plasma frequency is 2.74 eV along b, 2.73 along a and 2.71 along c, with a root mean square of 2.73.", "The resistivity times λ is 23.5 × 10⁻¹⁶ Ω m² along b, 23.7 along a and 26.1 along c, with a harmonic mean of 24.4.", "The mean plasma frequency is 1.67 eV for the majority spin and 2.16 eV for the minority spin, which add in squares. In these sums the two spins have 0.07 and 0.12 states per eV and atom, with root-mean-square velocities of 3.61 and 3.49 × 10⁵ m/s. With one relaxation time, the current's spin polarisation is 25%, in favour of the minority spin."]}, "run_times": {"this_property": ["r²SCAN single point with band energies, 6 runs (8 atoms, 1,296 k-points, spin-polarised): from 16 s (bands at 490 k-points) to 30 s (bands at 320 k-points) on 16 vCPUs (AMD EPYC), summing to 2.4 min.", "BoltzTraP2, band interpolation and Boltzmann transport, 3 runs (8 atoms, 9 bands): from 8 s (192 irreducible k-points) to 16 s (1,221 irreducible k-points) on 4 vCPUs (AMD EPYC), summing to 34 s.", "Together these used 40 vCPU-minutes."]}}